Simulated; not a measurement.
{"formula": "MgGa2O4", "space_group": "R3m", "property": "Pockels effect", "method": {"name": "r²SCAN perturbation theory for χ⁽²⁾, the Raman tensors, the Born charges and the vibrations at Γ, in a clamped cell at 0 K and at low optical frequency", "program": "The DFT code, with our own scripts for combining those by Veithen, Gonze and Ghosez's formula", "known_error": "In our tests on ten bulk crystals with gaps over 1.5 eV in r²SCAN, a main entry was typically 16% from the measured one and 0.6 to 1.3 times it, but three or four times off against films of AlN and GaN, and other entries were rougher."}, "notes": ["r is in Voigt's notation, with x along a and z along c. Symmetry gives the entries that aren't listed, and all change sign in the inverted crystal.", "Each largest value is over all polarisations of the light and directions of the field. The field's sense, which isn't given, is the one that makes r positive, and its parts' signs follow that.", "A field E changes the refractive index n by −n³rE/2.", "The remaining notes are on the crystal's structure and ground state.", "The gap in r²SCAN is typically 20 to 30% too narrow, by our tests."], "caution": "The crystal's structure or ground state is in some doubt; see the notes after the results.", "structure": {"cell": {"a": 5.879, "c": 14.365}, "sites": [["Mg", "3a", 0, 0, 0], ["Mg", "3a", 0, 0, 0.377], ["Ga", "3a", 0, 0, 0.6184], ["Ga", "9b", 0.1707, 0.8293, 0.8304], ["O", "3a", 0, 0, 0.2402], ["O", "3a", 0, 0, 0.7531], ["O", "9b", 0.1544, 0.8456, 0.0893], ["O", "9b", 0.1753, 0.8247, 0.5762]], "relaxed_in": "r²SCAN", "starting_structure": "a calculated one from the Materials Project"}, "values": {"largest_r_pm_per_V": 0.9, "largest_n3r_pm_per_V": 6.11, "largest_n3r_over_the_permittivity_along_the_field_pm_per_V": 0.59, "of_the_largest_r": {"light_polarised": "at θ = 65° from z and φ = 30° from x", "field": "at θ = 89° from z and φ = 30° from x", "electrons_part_pm_per_V": 0.44, "ions_part_pm_per_V": 0.46, "clamped_permittivity_along_the_field": 10.3, "vibrations_that_give_most": [{"frequency_cm-1": 376, "part_pm_per_V": 0.29, "kinetic_energy": "81% on O and 18% on Ga"}, {"frequency_cm-1": 356, "part_pm_per_V": 0.21, "kinetic_energy": "92% on O"}, {"frequency_cm-1": 584, "part_pm_per_V": -0.21, "kinetic_energy": "91% on O"}]}, "r_pm_per_V": {"r33": -0.8, "r22": -0.7, "r51": 0.43, "r13": 0.19}, "electrons_parts_pm_per_V": {"r33": -0.53, "r22": -0.38, "r51": 0.16, "r13": 0.15}, "ions_parts_pm_per_V": {"r33": -0.27, "r22": -0.32, "r51": 0.27, "r13": 0.04}, "refractive_indices_for_light_polarised": {"across c": 1.898, "along c": 1.861}}, "measured": ["Measured on MgGa2O4 (spinel, Fd-3m): refractive index 1.88 (single crystal, at 600 nm, ellipsometry).", "Measured on MgGa2O4 (spinel, Fd-3m): refractive index 2 (single crystal, at 300 nm, ellipsometry).", "Measured on MgGa2O4 (spinel, Fd-3m): refractive index 1.869 (single crystal, at 800 nm, ellipsometry)."], "ground_state": {"method": "r²SCAN", "program": "dft", "energy_above_hull_meV_per_atom": 33, "magnetic_order": "none"}, "notes_on_the_results": {"notes": ["The electrons' response keeps r²SCAN's own gap, which is about 3.3 eV on its k-mesh, though a mesh can miss the band edges. The cell is clamped, as above its acoustic resonances, so the part that a piezoelectric strain adds is left out.", "The product n³r is largest for about the same light and field as r.", "The ratio of n³r to the clamped permittivity along the field is largest for about the same light and field as r.", "The remaining notes are on the crystal's structure and ground state.", "The crystal lies 33 meV per atom above another structure of this formula, one from OQMD in space group P4_122."]}, "run_times": {"this_property": ["r²SCAN DFPT Raman tensors and χ⁽²⁾ with their ground state (14 atoms, 3×3×3 k-mesh, 5×5×5 k-mesh for the density and further k-points of its own for the field's response): 1.7 min on 16 vCPUs (Intel Xeon).", "r²SCAN DFPT Γ-point phonons, permittivity and Born charges with their ground state (14 atoms, 4×4×4 k-mesh, further k-points of its own for the field's response): 36 s on 16 vCPUs (Intel Xeon).", "Together these used 37 vCPU-minutes."]}}